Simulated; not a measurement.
{"formula": "Bi4SiSe7", "space_group": "P-3m1", "property": "point defect", "of": {"defect": "Bi vacancy", "site": ["Bi", "2d", "1/3", "2/3", 0.152]}, "method": {"name": "r²SCAN+rVV10 supercell at one k-point, searched from several starting structures in PBEsol, corrected for its size, and set against HSE06's band edges", "program": "VASP 6.6.1, with our DFT code for the band edges and the permittivity, and pydefect 0.10.1 for the correction"}, "notes": ["Only the nearest neighbours are listed, so longer bonds may be left out.", "The remaining notes are on the crystal's structure and ground state.", "The ground state's two gaps alone don't show whether spin–orbit coupling has inverted the bands.", "Without spin–orbit coupling, the gap in r²SCAN+rVV10 of a compound of Pb, Bi or Po can be far wider than the real one, as it is in PbTe and Bi₂Te₃.", "With spin–orbit coupling a gap in r²SCAN+rVV10 is usually too narrow, unless the bands are inverted, so it needn't be nearer the real one than the gap without."], "caution": "Some of these results are doubtful; see the notes after them.", "structure": {"cell": {"a": 4.093, "c": 22.798}, "sites": [["Bi", "2d", "1/3", "2/3", 0.152], ["Bi", "2d", "1/3", "2/3", 0.4143], ["Si", "1a", 0, 0, 0], ["Se", "1b", 0, 0, 0.5], ["Se", "2c", 0, 0, 0.2214], ["Se", "2d", "1/3", "2/3", 0.655], ["Se", "2d", "1/3", "2/3", 0.9355]], "relaxed_in": "r²SCAN+rVV10", "starting_structure": "a calculated one from the Alexandria database"}, "values": {"host_band_gap_eV": 0.8, "stable_charges": [1, 0, -1], "further_charges_may_be_stable": true, "transition_levels": [{"charges": "+1/0", "above_valence_band_eV": 0.29, "below_conduction_band_eV": 0.51}, {"charges": "0/-1", "above_valence_band_eV": 0.64, "below_conduction_band_eV": 0.17}], "formation_energy_with_fermi_level_at_valence_band_top_eV": {"+1": 0.29, "0": 0.58, "-1": 1.21}, "formation_energy_with_fermi_level_in_mid_gap_eV": 0.58, "growth_for_these_energies": {"favours_the_defect": "most", "chemical_potentials_from_elements_at_0_K_eV": {"Bi": 0.0}, "in_equilibrium_with": ["the phases into which the crystal would decompose, in its place", "elemental Bi"]}, "unpaired_electrons": {"+1": 0, "0": 1, "-1": 0}, "capture_of_a_carrier": {"charge_before": 1, "captures": "electron", "zero_phonon_line_eV": 0.51, "relaxation_energy_eV": null, "mean_phonon_energy_meV": null, "huang_rhys_factor": null, "classical_barrier_to_nonradiative_capture_eV": null, "emission_peak_if_radiative_eV": null, "emission_width_at_300_K_eV": null}}, "ground_state": {"method": "r²SCAN+rVV10", "program": "our DFT code", "energy_above_hull_meV_per_atom": 112, "magnetic_order": "none"}, "notes_on_the_results": {"notes": ["By its imaginary polar vibration the perfect crystal would distort at 0 K, and these numbers are for the undistorted form.", "Charges from +3 to −1 were calculated, in a supercell of 84 atoms whose images lie 10.8 Å apart. There, at one mean-value k-point, away from Γ, VASP relaxed 16 defect structures with PBEsol, and then, with r²SCAN+rVV10, the best at each charge that the defect held. A relaxation stops, often at its first step in the second functional, once it is predicted to gain under 4 meV more in the first or 8 meV in the second, and that gain is counted. One that runs out of steps may have up to 50 meV left. The size correction (after Kumagai and Oba) uses a static permittivity taken as 17 to over 200 by axis. In our DFT code's perturbation theory with r²SCAN a polar vibration is imaginary, at 87i cm⁻¹, so the crystal has no static permittivity of its own, and that vibration is taken as real and very soft. Of two sites it is on the one that is lowest at a charge of +1, by 1.58 eV in PBEsol. Its other charges were started only there, and on another site its levels may differ.", "Aligned by the mean electrostatic potential, HSE06's valence-band top lies 0.14 eV below r²SCAN+rVV10's, and its conduction-band bottom 0.07 eV above r²SCAN+rVV10's, whose gap is 0.59 eV with the supercell's settings. These values leave out spin–orbit coupling, which narrows the ground state's gap by 0.49 eV. Unless it is said below, a deep level stays put while those edges move, so its depth changes by that edge's shift.", "At a charge of +1, its 6 nearest Se (at first 2.84 to 3.09 Å away) move by up to 0.4 Å outwards and 0.1 Å inwards. At a charge of 0, with one unpaired electron and 33% of the atoms' spin on one Si, one Se atom nearby moves 1.0 Å away from the site, and then has 1 Si at 2.27 Å. At a charge of −1, its 6 nearest Se (at first 2.84 to 3.09 Å away) move by up to 0.6 Å outwards and 0.2 Å inwards.", "These energies put the crystal 112 meV per atom above its competing phases of other formulas, so it is taken as level with them, which narrows the chemical potentials' range or fixes them.", "At a charge of +1 the defect can capture an electron from the conduction-band bottom, which frees 0.51 eV. The energy that the atoms then give to phonons is uncertain, since before they move the captured carrier may lie partly in a band, so it isn't given, and nor is what follows from it. Any error in HSE06's gap passes into these energies.", "Not every starting structure settled in the search for a distortion that traps an electron at a charge of +3, so a lower state at a charge of +2 may have been missed.", "A state at a charge of +3 isn't counted, since a carrier is too loosely held for this method to be trusted on its energy. At a charge of +2 the search for a trapped electron found one that is bound, but its level reached the gap's other edge, where this method can't follow it.", "No growth is in equilibrium with so unstable a crystal. Its own atoms' chemical potentials are on average 0.11 eV higher than those that are used, and one element's may be many times that, which would shift the formation energies, but not the levels.", "At one or more charges, the potentials at the distant atoms, on which the correction for the supercell's size is aligned, disagree among themselves. So that correction is unusually uncertain there, and the values that it's likeliest to spoil aren't given."], "on_the_method": {"known_error": "This sort of defect wasn't checked systematically, but donors' levels deeper than 0.1 eV were 0.4 eV from measured ones on average, and anion vacancies' 0.6 eV; formation energies were 0.5 eV off for Schottky and Frenkel pairs, nearly all in halides, and a like calculation of neutral oxygen vacancies was 0.8 eV off."}}, "run_times": {"this_property": ["Our DFT code, r²SCAN single point, 2 runs (12 atoms): 6 s (36 k-points) and 10 s (144 k-points) on 4 vCPUs (AMD EPYC).", "Our DFT code, r²SCAN single point with band energies (12 atoms, 144 k-points, bands at 72 k-points): 12 s on 16 vCPUs (AMD EPYC).", "Our DFT code, r²SCAN single point with band energies, 2 runs (12 atoms, 144 k-points): 12 s (bands at 12 k-points) and 13 s (bands at 20 k-points) on 4 vCPUs (AMD EPYC).", "Our DFT code, HSE06 single point with band energies (12 atoms, 98 k-points, bands at 5 k-points): 4.4 min on 16 vCPUs (AMD EPYC).", "Our DFT code, r²SCAN single point with band energies (12 atoms, 98 k-points, bands at 4 k-points): 14 s on 4 vCPUs (AMD EPYC).", "Our DFT code, r²SCAN DFPT Γ-point phonons, permittivity and Born charges with their ground state (12 atoms, 144 k-points, 441-point k-mesh for the density and further k-points of its own for the field's response): 2.2 min on 16 vCPUs (AMD EPYC).", "pydefect, finite-size charge corrections, 33 runs: 3 to 11 s each on 4 vCPUs, summing to 2.6 min.", "Its runs, timed or not, include those on the perfect crystal, and any on an element, but not those behind its hull of competing phases."]}}